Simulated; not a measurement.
{"formula": "FeScIrO6", "space_group": "P-31c", "property": "effective masses", "method": {"name": "r²SCAN+U without spin–orbit coupling or phonons, as the bare bands' conductivity masses, averaged over each edge's carriers at 300 K", "program": "The DFT code and BoltzTraP2 26.3.1", "known_error": "We have no test on magnets, whose masses depend strongly on the functional and the U."}, "notes": ["A carrier's mass is the harmonic mean over directions.", "The distance to the next band is the least at one k-point, among the states within 0.1 eV of the edge.", "A density-of-states mass is that of one band with both spins which would hold as many carriers.", "Spin–orbit coupling on its heavy atoms can change the masses markedly.", "The moments are held in their order, which a real crystal may have lost at 300 K. Another order, even of nearly the same energy, can halve or double a heavy mass.", "These masses can depend strongly on the U, and with the same U two codes differed by a quarter in one of our tests. Real carriers in such a crystal may hop as small polarons, which are left out.", "Coordinates of k are in the reciprocal axes of the conventional cell.", "The remaining notes are on the crystal's structure and ground state.", "The magnetic orders were compared without spin–orbit coupling, which is strong on Ir, and can change which is lowest.", "r²SCAN+U can choose the wrong magnetic order, or give one to a crystal that really has none."], "caution": "Some of these results are doubtful; see the notes after them.", "structure": {"cell": {"a": 5.09, "c": 8.705}, "sites": [["Fe", "2b", 0, 0, 0], ["Sc", "2c", "1/3", "2/3", 0.25], ["Ir", "2d", "2/3", "1/3", 0.25], ["O", "12i", 0.0224, 0.3476, 0.6263]], "relaxed_in": "r²SCAN+U (U = 2.5 eV on Fe)", "starting_structure": "a calculated one from the Alexandria database"}, "values": {"electron_mass_mₑ": 0.99, "electron_masses_by_direction_mₑ": {"in the ab plane": 1.1, "along c": 0.88}, "electron_density_of_states_mass_mₑ": 1.2, "effective_density_of_conduction_states_at_300_K_per_cm3": 3.2e+19, "conduction_bottom_at": "M", "distance_to_the_next_conduction_band_of_its_spin_eV": 0.33, "distance_to_the_conduction_bottom_of_the_other_spin_eV": 1.45, "hole_mass_mₑ": 2.7, "hole_masses_by_direction_mₑ": {"in the ab plane": 2.7, "along c": 2.6}, "hole_density_of_states_mass_mₑ": 5.4, "effective_density_of_valence_states_at_300_K_per_cm3": 3.1e+20, "valence_top_at": "near k = (0.44, −0.22, 0.39)", "distance_to_the_next_valence_band_of_its_spin_eV": 0.0, "distance_to_the_valence_top_of_the_other_spin_eV": 0.59}, "ground_state": {"method": "r²SCAN+U", "program": "dft", "energy_above_hull_meV_per_atom": 99, "magnetic_order": "ferrimagnetic"}, "notes_on_the_results": {"notes": ["The gap of these bands, 0.11 eV, is well under HSE06's, 1.17, but HSE06 can overstate the gaps of such compounds, so either may be the nearer.", "The real crystal may be a metal, without these band edges.", "The remaining notes are on the crystal's structure and ground state.", "The crystal has moments on Ir, which has no U, and in our tests on such compounds so narrow a gap in r²SCAN+U was typically a seventh of HSE06's."]}, "run_times": {"this_property": ["r²SCAN+U single point with band energies, 6 runs (18 atoms, 320 k-points, spin-polarised): from 14 s (bands at 1 k-point) to 43 s (bands at 320 k-points) on 16 vCPUs (AMD EPYC), summing to 2.8 min.", "BoltzTraP2, band interpolation and Boltzmann transport (18 atoms, 6 bands, 465 irreducible k-points): 10 s on 4 vCPUs (AMD EPYC).", "Together these used 45 vCPU-minutes."]}}